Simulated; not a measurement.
{"formula": "Pt3Al", "space_group": "I4/mcm", "property": "electric field gradients and quadrupole couplings", "method": {"name": "r²SCAN", "program": "dft", "known_error": "In our tests on 74 crystals, 83 quadrupole couplings of various elements lay typically 10% from the measured ones, and within 25% four times in five, though small ones can be far off."}, "notes": ["The gradients are for atoms at rest. Vzz is the tensor's principal value of largest size. A coupling is the size of eQVzz/h, for the isotope's tabulated quadrupole moment Q (Stone, IAEA, INDC(NDS)-0833, 2021). A site's number counts its element's sites in the structure's order.", "Spin–orbit coupling is left out, which can move the gradients at and beside Pt. In our tests it moved some heavy elements' by next to nothing, and Bi's in Bi₂Se₃ by over half."], "caution": "Some of these results are doubtful; see the notes after them.", "structure": {"cell": {"a": 5.469, "c": 7.894}, "sites": [["Pt", "4a", 0, 0, 0.25], ["Pt", "8h", 0.209, 0.709, 0], ["Al", "4b", 0, 0.5, 0.25]], "relaxed_in": "r²SCAN", "starting_structure": "a calculated one from the Materials Project"}, "values": {"sites": {"Pt1": {"Vzz_1e21_V_per_m2": null}, "Pt2": {"Vzz_1e21_V_per_m2": null}, "Al": {"Vzz_1e21_V_per_m2": -1.24, "asymmetry": 0.0, "Vzz_axis": "along c", "isotope": "27Al", "quadrupole_coupling_size_MHz": 4.38, "highest_NQR_line_MHz": 1.31}}}, "ground_state": {"method": "r²SCAN", "program": "dft", "energy_above_hull_meV_per_atom": 0, "magnetic_order": "none"}, "notes_on_the_results": {"notes": ["In 10²¹ V/m², Vzz comes out as −9.97 (asymmetry 0.00) at Pt1 and −9.15 (asymmetry 0.48) at Pt2. That isn't given as a value, since it's what is left of large parts that cancel, on which our codes have disagreed.", "By Löwdin's projections, Al's p orbital along the axis of Vzz holds 0.78 electrons, and the two across it 0.73 each on average. These counts move charge from anions to cations, so they compare only between sites with like neighbours, and to about 0.03 electron. So small an imbalance says little about the gradient."]}, "run_times": {"this_property": ["r²SCAN single point with electric field gradients (8 atoms, 15×15×15 k-mesh): 12 s on 16 vCPUs (Intel Xeon).", "r²SCAN single point with electric field gradients (8 atoms, 12×12×12 k-mesh): 10 s on 4 vCPUs (AMD EPYC).", "r²SCAN single point (8 atoms, 9×9×9 k-mesh): 7 s on 4 vCPUs (AMD EPYC).", "Together these used 4.3 vCPU-minutes."]}}